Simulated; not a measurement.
{"formula": "SrLaCu2Si2", "space_group": "P-3m1", "property": "Bader charges", "method": {"name": "r²SCAN, with Bader's analysis of the density", "program": "our DFT code", "known_error": "In our tests on over 100 crystals, our DFT code's and VASP's mean charges of an element differed by 0.01 e in the median, and by about 0.3 e at most, in perchlorates, where our DFT code's match a calculation with all the electrons."}, "notes": ["A Bader charge is not an oxidation state: in a salt it's usually smaller, and in an alloy it also counts how the atoms share the space.", "Our own script averages the atoms' charges, and gives any maximum of the density on a bond between two like atoms of a non-metal or metalloid to those atoms.", "Electrons between the atoms, as in an electride, count as an atom's unless the density has a maximum there."], "structure": {"cell": {"a": 4.162, "c": 8.847}, "sites": [["Sr", "1a", 0, 0, 0], ["La", "1b", 0, 0, 0.5], ["Cu", "2d", "1/3", "2/3", 0.2575], ["Si", "2d", "1/3", "2/3", 0.7394]], "relaxed_in": "r²SCAN", "starting_structure": "a calculated one from the Alexandria database"}, "values": {"mean_charges_e": {"Sr": 1.39, "La": 1.57, "Cu": -0.53, "Si": -0.95}, "mean_basin_volumes_Å3": {"Sr": 19.6, "La": 22.2, "Cu": 19.3, "Si": 26.2}}, "ground_state": {"method": "r²SCAN", "program": "our DFT code", "energy_above_hull_meV_per_atom": 9, "magnetic_order": "none"}, "run_times": {"this_property": ["Our DFT code, r²SCAN single point with Bader charges (6 atoms, 882 k-points): 20 s on 4 vCPUs (AMD EPYC)."]}}